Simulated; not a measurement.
{"formula": "BaNb2O6", "space_group": "Pbam", "property": "point defect", "of": {"defect": "Pm on Ba's site"}, "method": {"name": "r²SCAN supercell at one k-point, searched from several starting structures in PBEsol, relaxed in VASP, given its energies by single points in our DFT code, corrected for its size, and set against HSE06's band edges, with the 4f electrons of Pm held in the core, as many as Pm³⁺ has", "program": "VASP 6.6.1 for the supercells' structures, with our DFT code for their energies, our DFT code for the band edges and the permittivity, and pydefect 0.10.1 for the correction", "known_error": "This sort of defect wasn't checked systematically, but donors' levels deeper than 0.1 eV were 0.4 eV from measured ones on average, and anion vacancies' 0.6 eV; any level at which the 4f shell of Pm gains or loses an electron is missing, and so is any charge that needs one; formation energies were 0.5 eV off for Schottky and Frenkel pairs, nearly all in halides, and a like calculation of neutral oxygen vacancies was 0.8 eV off. All those tests but the oxygen vacancies' had VASP's energies for the supercells, and not our DFT code's. The cells weren't relaxed again in our DFT code, which would usually change the energies only slightly."}, "notes": ["Charges from +1 to −1 were calculated, in a supercell of 72 atoms whose images lie 9.9 Å apart. There, at one mean-value k-point, away from Γ, VASP relaxed eight defect structures with PBEsol, and then, with r²SCAN, the best at each charge that the defect held. A relaxation stops, often at its first step in the second functional, once it is predicted to gain under 4 meV more in the first or 8 meV in the second, and that gain is counted. One that runs out of steps may have up to 50 meV left. The size correction (after Kumagai and Oba) uses a static permittivity of 17 to over 200 by axis.", "The 4f electrons of Pm are held in the core, so any band edge, level or trapping that they would bring is left out.", "Places off the site weren't searched at a charge of +1, and so small an ion may lie lower at one. Only the nearest neighbours are listed, so longer bonds may be left out. In such a compound of Nb, HSE06's gap may be too wide as well as too narrow, and the levels' depths err with it. The edges' error also passes into the formation energies of charged states, and of those with a shallow or localised carrier.", "The remaining notes are on the crystal's structure and ground state.", "A measured crystal that otherwise matches it is reported with a distortion to a lower symmetry, which the calculated one lacks.", "In a wide-gap oxide of Ti, V, Nb, Ta, Mo or W, the gap in r²SCAN is typically 0 to 15% below the measured edge of absorption, by our tests."], "caution": "Some of these results are doubtful; see the notes after them.", "structure": {"cell": {"a": 6.13, "b": 10.47, "c": 3.897}, "sites": [["Ba", "2a", 0, 0, 0], ["Nb", "4h", 0.0447, 0.3483, 0.5], ["O", "4g", 0.0925, 0.3483, 0], ["O", "4h", 0.1136, 0.8048, 0.5], ["O", "4h", 0.1955, 0.5397, 0.5]], "relaxed_in": "r²SCAN", "starting_structure": "a measured one from the Crystallography Open Database"}, "values": {"host_band_gap_eV": 4.08, "stable_charges": [1, 0], "further_charges_may_be_stable": true, "transition_levels": [{"charges": "+1/0", "above_valence_band_eV": null, "below_conduction_band_eV": null}], "formation_energy_with_fermi_level_at_valence_band_top_eV": {"+1": -2.62, "0": null}, "formation_energy_with_fermi_level_in_mid_gap_eV": -0.58, "growth_for_these_energies": {"favours_the_defect": "most", "chemical_potentials_from_elements_at_0_K_eV": {"Pm": -5.19, "Ba": -4.36}, "in_equilibrium_with": ["solid Nb₁₂O₂₉ from the Materials Project", "solid Ba₂Nb₁₅O₃₂ from the Materials Project", "solid PmNbO₄ (structure by analogy)"]}, "unpaired_electrons_outside_4f_shells": {"+1": 0, "0": 1}}, "ground_state": {"method": "r²SCAN", "program": "our DFT code", "energy_above_hull_meV_per_atom": 0, "magnetic_order": "none"}, "notes_on_the_results": {"notes": ["Aligned by the mean electrostatic potential, HSE06's valence-band top lies 0.71 eV below r²SCAN's, and its conduction-band bottom 0.34 eV above r²SCAN's, whose gap is 3.04 eV with the supercell's settings. Unless it is said below, a deep level stays put while those edges move, so its depth changes by that edge's shift.", "The formation energies and levels are from single points in our DFT code with r²SCAN, at the same k-point, on the structures that VASP relaxed: the perfect cell's and the defect's at charges of +1, 0 and −1, and also as the trapped electron distorts it. The elements' energies are our DFT code's too, as the chemical potentials are. The structures, the spins, the orbitals that decide which states count and the relaxation that follows a capture are VASP's. So are r²SCAN's own gap and band edges above. Our DFT code holds the 4f electrons of Pm in the core too, with an f projector that was set by agreement with VASP.", "It isn't known whether the defect can turn negative.", "At a charge of +1, it has 8 O at 2.42 to 2.63 Å, where Ba had 10 O at 2.73 to 2.96 Å, and lies 0.7 Å off the site. At a charge of 0 the defect has the localised electron. 35% of its orbital is on one Nb, with 25% in all on two more Nb, up to 5.3 Å away. The first Nb's 6 bonds to O, of 1.90 to 2.13 Å, change by between −0.01 and +0.05 Å. Farther out, one O at 4.09 Å moves most, by 0.12 Å outwards.", "The following capture's numbers are only for information, and aren't settled, since the energy of one of its two charges isn't. At a charge of 0 the defect can capture a hole from the valence-band top, which frees 3.79 eV. The atoms then move, by 1.8 amu^½ Å in mass-weighted distance, and give 0.49 eV to phonons, so the emission peaks at 3.30 eV. Of that relaxation, 0.28 eV is the correction for the cell's size, mostly for the ions' polarisation beyond it. The motion and its forces are only those within the cell. By the forces that set off that motion, the phonons' mean energy is 72 meV, and so the Huang–Rhys factor is 6.9. That makes the band 0.44 eV wide at half its height in the cold, and 0.47 eV at 300 K. The two states' parabolas cross 5.5 eV up, which is the classical barrier to capture without light. Any error in HSE06's gap passes into these energies.", "At a charge of 0 the electron is loosely trapped. In our tests such ones came out up to 1.1 eV deeper than in HSE06, so that charge's energy and levels aren't settled.", "These numbers aren't settled, and are only for information. With the Fermi level at the valence-band top, the formation energy came out at 1.17 eV at a charge of 0. A localised carrier's energy is from an orbital of the distorted cell without it, and moves with its band edge from r²SCAN to HSE06. Counted from the valence-band top, the runs put the level (+1/0) at 3.79 eV.", "O₂ is taken as no richer than at 1000 K and 1 bar, and all else is at 0 K. With the Fermi level less than 2.62 eV above the valence-band top its energy is below zero, so it would form until it had pushed the Fermi level back.", "The remaining notes are on the crystal's structure and ground state.", "The crystal's relaxation began in space group P2_1/c with 18 atoms in the primitive cell, and ended within 0.03 Å of the higher symmetry of space group Pbam."]}, "run_times": {"this_property": ["Our DFT code, r²SCAN single point, 2 runs: 12 s (18 atoms, 36 k-points) and 23 s (72 atoms, 1 k-point) on 4 vCPUs.", "Our DFT code, r²SCAN single point, 5 runs: from 9 s (18 atoms, 150 k-points) to 18 s (72 atoms, 1 k-point, spin-polarised) on 16 vCPUs, summing to 61 s.", "Our DFT code, HSE06 single point with band energies (18 atoms, 30 k-points, bands at 3 k-points): 81 s on 16 vCPUs (Intel Xeon).", "Our DFT code, r²SCAN single point with band energies, 2 runs (18 atoms, 84 k-points): 15 s (bands at 4 k-points) and 23 s (bands at 14 k-points) on 4 vCPUs.", "Our DFT code, r²SCAN DFPT Γ-point phonons, permittivity and Born charges with their ground state (18 atoms, 36 k-points, 36-point k-mesh for the density and further k-points of its own for the field's response): 37 s on 16 vCPUs (AMD EPYC).", "Our DFT code, r²SCAN DFPT Γ-point phonons with their ground state (18 atoms, 150 k-points): 2.1 min on 16 vCPUs (Intel Xeon).", "pydefect, finite-size charge corrections, 17 runs: 2 to 4 s each on 4 vCPUs, summing to 49 s.", "Its runs, timed or not, include those on the perfect crystal, and any on an element, but not those behind its hull of competing phases."]}}